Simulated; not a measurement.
{"material": "amorphous SiO₂/largely crystalline HfO₂ with an oxide layer of 75% Ca and 25% W", "family": "dipole layers between amorphous silica and largely crystalline hafnia", "design": {"dopant": "W", "codopant": "Ca", "share": 75}, "added_cations_1e14_per_cm2": {"Ca": 5.44, "W": 1.81}, "method": "Learned potentials made this structure. NEP89 quenched the two films, and PET-MAD relaxed them, and then, with every mass set to 25 u, melted the middle of the stack at 5000 K, held it at 3200 K for 4.5 ps, cooled it to 1400 K in 9 ps and then to 100 K, and relaxed it. r²SCAN at 500 eV (PAW, Γ point, dipole correction) then relaxed it for up to 12 steps, towards 0.12 eV/Å. Atoms tagged 0 stayed where the potentials put them, and those tagged 2 moved as one body. The undoped stacks' and crystalline oxides' values were calculated beforehand in the DFT code, with the same PAW files. A threshold shift is the vacuum step of a blank, which is the same stack with a layer of HfO₂, less this stack's.", "check_against_measurements": "This method missed its check: for six elements, differences between mean shifts were 0.32 V off, where 0.25 was allowed and predicting no change gives 0.44. That supports a large change's direction, and not its size. The other quantities are unchecked. No measured shift was compared for Ca. No measured shift was compared for W.", "limits": "There is no silicon channel, gate metal or fixed charge, and the layer was put at the interface by hand. The potentials have no explicit long-range electrostatics. PET-MAD's energies favour large dipoles more than r²SCAN's do, so it probably exaggerates differences between layers. The slab's free faces can set its gap. The melt's height is fixed by an assumed volume for each oxide, which the added thickness mostly repeats.", "note": "This is one small glass. Its step scatters from glass to glass by 0.6 to 1.2 V, depending on the layer, so only the mean of many is a prediction. A state's shares are as the DFT code divides it among the atoms, and another division would give other shares.", "zero_of_the_shifts": "The blank only adds HfO₂ to HfO₂, which should shift nothing, yet its vacuum step lies 0.26 ± 0.05 V from that of the stack with no layer, for an unknown cause. So the zero of these shifts is unsure by about that much, and those from the blank were mostly more negative than the measured ones.", "threshold_shift_of_all_cells_V": {"mean": -0.67, "standard_error": 0.084, "cells": 128, "mean_from_the_stack_with_no_layer": -0.406}, "r2SCAN": {"vacuum_step_hafnia_less_silica_eV": -1.575, "slab_gap_eV": 2.808, "highest_filled_state_shares": {"Si": 0.04, "O": 0.94, "Hf": 0.0, "Ca": 0.01, "W": 0.0}, "lowest_empty_state_shares": {"Si": 0.0, "O": 0.4, "Hf": 0.58, "Ca": 0.0, "W": 0.02}, "threshold_shift_V": 0.414, "largest_force_left_eV_per_angstrom": 0.088, "dopants": {"Ca": {"effective_coordination_number": 5.07, "oxygen_bond_angstrom": 2.364, "share_of_its_oxygens_on_Si": 0.56, "share_of_its_oxygens_on_Hf": 0.4}, "W": {"effective_coordination_number": 4.34, "oxygen_bond_angstrom": 1.846, "share_of_its_oxygens_on_Si": 0.2, "share_of_its_oxygens_on_Hf": 0.4}}, "Si_O_Si_bridges": 42, "oxygens_on_one_Si": 12, "O_O_bonds": 0}, "structure_from_the_learned_potentials": {"cell_angstrom": [10.5, 10.5, 30.0], "elements": "Si Si O O Si O Si O Si Si O O O O O O Si O O Si O O Si O O O O O Si O O O O Si O O Si Si O O Si O Si Si O O Si Si O O O O O O Si O O O O O O O Si O O Si O Si Si O O Si O O O O O O Hf O Hf O O O Hf O O O O O O O Hf O O Hf O O O Hf O Hf Hf Hf Hf O Hf O Hf Hf O Hf O O O O O Hf O O Hf Hf O O Hf Hf O O O O O O O O O Hf Hf O O O Hf O Hf Hf O O O O Ca O Ca O W Ca O O Ca W Ca Ca O O O O", "tags": "01010000111000011101111001001111111001100001110001010110001110011110111022211112211121111122122211112122122121122121211221212111121112221121111211111111111111111111", "positions_angstrom": [[4.026, 0.804, 6.443], [0.965, 6.336, 14.745], [7.85, 9.579, 5.596], [7.975, 5.965, 10.041], [6.425, 9.243, 6.354], [7.815, 1.216, 8.81], [9.622, 6.257, 6.272], [5.628, 2.714, 9.09], [4.92, 7.822, 11.245], [2.912, 2.272, 11.04], [10.404, 6.865, 13.652], [0.784, 2.546, 5.752], [5.471, 4.987, 5.803], [0.204, 5.222, 5.571], [9.85, 6.064, 7.89], [5.9, 7.658, 9.942], [6.933, 2.084, 9.892], [1.82, 9.903, 9.793], [6.724, 6.075, 7.864], [6.524, 6.282, 9.433], [10.161, 4.459, 9.959], [3.68, 3.69, 10.633], [8.699, 4.675, 10.626], [9.876, 7.841, 5.925], [8.093, 5.905, 5.762], [5.248, 9.347, 11.741], [2.8, 4.302, 5.691], [1.184, 4.244, 7.764], [8.943, 6.56, 12.99], [6.515, 1.19, 11.182], [1.852, 5.507, 11.962], [2.131, 1.96, 9.643], [0.929, 7.21, 16.093], [4.674, 3.979, 9.383], [5.528, 5.165, 10.041], [3.598, 0.368, 7.976], [8.024, 10.09, 8.72], [1.948, 6.714, 10.917], [5.292, 6.903, 12.507], [4.524, 2.376, 6.286], [1.084, 0.961, 6.055], [5.212, 10.276, 5.97], [9.383, 9.387, 6.166], [8.789, 9.344, 11.648], [9.03, 5.075, 12.195], [4.02, 1.123, 11.188], [1.238, 4.073, 6.152], [2.177, 0.593, 8.765], [4.113, 4.438, 7.943], [5.256, 0.615, 13.583], [6.049, 7.687, 5.956], [0.94, 7.92, 11.222], [2.629, 0.649, 5.574], [8.076, 9.51, 10.209], [0.306, 3.73, 16.272], [6.734, 9.429, 7.956], [9.28, 9.691, 7.772], [1.032, 0.646, 7.642], [7.858, 3.309, 10.477], [2.108, 2.512, 12.379], [1.599, 6.197, 9.406], [10.432, 10.447, 5.473], [4.257, 4.004, 6.386], [9.945, 1.894, 13.731], [7.766, 6.473, 14.051], [1.252, 9.52, 11.296], [10.207, 10.082, 11.507], [0.467, 5.274, 8.784], [5.248, 0.468, 11.975], [8.679, 7.75, 11.942], [2.144, 9.996, 12.488], [6.55, 6.152, 6.269], [5.585, 9.886, 23.715], [8.051, 8.467, 22.372], [3.035, 10.01, 23.828], [4.573, 6.336, 19.384], [1.315, 2.581, 15.837], [9.208, 8.755, 18.68], [8.807, 0.572, 14.475], [0.058, 10.037, 23.871], [9.887, 1.463, 23.518], [8.234, 9.908, 16.311], [0.247, 8.245, 21.744], [4.503, 3.207, 19.232], [9.654, 4.8, 23.385], [1.185, 10.094, 20.218], [5.65, 3.491, 16.196], [7.264, 4.941, 18.206], [6.892, 10.391, 20.157], [1.713, 3.139, 20.108], [3.146, 6.667, 23.756], [8.075, 4.615, 22.201], [5.714, 4.786, 19.735], [0.65, 3.126, 23.665], [8.52, 6.492, 23.846], [6.806, 10.071, 22.145], [1.919, 1.258, 18.154], [5.081, 7.258, 15.526], [5.525, 4.971, 21.747], [0.525, 8.256, 19.562], [5.614, 1.411, 21.909], [5.018, 8.23, 19.441], [4.29, 8.349, 23.266], [1.98, 3.122, 22.139], [7.747, 10.199, 18.223], [2.802, 8.376, 21.852], [1.691, 10.073, 22.222], [7.02, 6.61, 20.316], [4.342, 1.163, 23.519], [0.552, 1.5, 19.546], [9.756, 3.343, 19.525], [9.712, 8.142, 23.423], [0.46, 6.552, 23.727], [4.37, 10.375, 19.021], [2.88, 4.914, 21.911], [0.286, 1.385, 21.764], [5.867, 1.853, 24.527], [5.513, 1.527, 19.725], [9.273, 1.062, 18.597], [8.737, 3.072, 24.227], [7.016, 6.441, 22.328], [0.632, 4.864, 19.566], [8.125, 0.982, 22.797], [8.692, 7.029, 16.65], [4.409, 5.05, 23.42], [8.061, 6.87, 18.537], [8.032, 9.95, 12.983], [6.613, 8.395, 18.274], [1.69, 6.657, 20.024], [3.566, 3.127, 23.589], [2.925, 9.145, 15.698], [3.652, 8.228, 17.864], [1.089, 9.117, 17.81], [5.638, 6.879, 23.703], [2.82, 1.258, 21.997], [1.773, 6.577, 22.158], [8.18, 2.943, 18.402], [10.411, 9.915, 15.027], [6.098, 4.406, 24.207], [6.958, 3.014, 20.054], [2.975, 10.177, 17.441], [9.807, 6.412, 19.364], [10.03, 8.65, 16.496], [6.927, 2.92, 23.287], [3.311, 5.732, 16.941], [6.708, 1.445, 18.02], [3.433, 7.391, 10.793], [9.195, 3.512, 16.61], [0.396, 3.751, 12.789], [4.059, 1.239, 16.134], [3.902, 5.109, 12.756], [5.371, 8.523, 21.504], [3.423, 7.283, 16.107], [6.343, 8.317, 13.868], [2.584, 6.452, 14.454], [0.353, 4.914, 21.72], [1.629, 0.855, 14.11], [5.351, 2.108, 15.071], [7.474, 5.121, 15.798], [3.076, 3.278, 17.341], [7.143, 1.7, 14.98], [0.956, 4.429, 17.625], [0.398, 4.812, 14.987], [4.677, 3.179, 13.823]]}, "structure_after_r2SCAN": {"cell_angstrom": [10.5, 10.5, 30.0], "elements": "Si Si O O Si O Si O Si Si O O O O O O Si O O Si O O Si O O O O O Si O O O O Si O O Si Si O O Si O Si Si O O Si Si O O O O O O Si O O O O O O O Si O O Si O Si Si O O Si O O O O O O Hf O Hf O O O Hf O O O O O O O Hf O O Hf O O O Hf O Hf Hf Hf Hf O Hf O Hf Hf O Hf O O O O O Hf O O Hf Hf O O Hf Hf O O O O O O O O O Hf Hf O O O Hf O Hf Hf O O O O Ca O Ca O W Ca O O Ca W Ca Ca O O O O", "tags": "01010000111000011101111001001111111001100001110001010110001110011110111022211112211121111122122211112122122121122121211221212111121112221121111211111111111111111111", "positions_angstrom": [[4.026, 0.804, 6.443], [1.212, 6.495, 14.638], [7.85, 9.579, 5.596], [7.992, 5.998, 10.062], [6.425, 9.243, 6.354], [7.815, 1.216, 8.81], [9.622, 6.257, 6.272], [5.628, 2.714, 9.09], [4.978, 7.87, 11.192], [2.952, 2.288, 11.01], [10.541, 6.958, 13.624], [0.784, 2.546, 5.752], [5.471, 4.987, 5.803], [0.204, 5.222, 5.571], [9.85, 6.064, 7.89], [5.916, 7.692, 9.869], [6.956, 2.114, 9.877], [1.876, 9.872, 9.763], [6.724, 6.075, 7.864], [6.547, 6.296, 9.427], [10.18, 4.47, 9.971], [3.676, 3.716, 10.592], [8.723, 4.709, 10.643], [9.876, 7.841, 5.925], [8.093, 5.905, 5.762], [5.293, 9.395, 11.688], [2.8, 4.302, 5.691], [1.184, 4.244, 7.764], [9.081, 6.632, 12.971], [6.572, 1.23, 11.179], [1.926, 5.543, 11.967], [2.119, 1.949, 9.654], [1.224, 7.402, 15.982], [4.698, 3.996, 9.369], [5.547, 5.18, 10.046], [3.598, 0.368, 7.976], [8.024, 10.09, 8.72], [1.996, 6.728, 10.896], [5.44, 6.957, 12.423], [4.524, 2.376, 6.286], [1.084, 0.961, 6.055], [5.212, 10.276, 5.97], [9.383, 9.387, 6.166], [8.882, 9.39, 11.611], [9.112, 5.133, 12.199], [4.078, 1.159, 11.137], [1.238, 4.073, 6.152], [2.177, 0.593, 8.765], [4.113, 4.438, 7.943], [5.335, 0.669, 13.547], [6.049, 7.687, 5.956], [1.001, 7.934, 11.221], [2.629, 0.649, 5.574], [8.113, 9.52, 10.205], [0.64, 3.876, 16.198], [6.734, 9.429, 7.956], [9.28, 9.691, 7.772], [1.032, 0.646, 7.642], [7.869, 3.354, 10.463], [2.184, 2.526, 12.365], [1.608, 6.199, 9.404], [10.432, 10.447, 5.473], [4.257, 4.004, 6.386], [10.12, 2.02, 13.72], [7.909, 6.575, 14.037], [1.332, 9.528, 11.273], [10.299, 10.126, 11.466], [0.467, 5.274, 8.784], [5.299, 0.511, 11.94], [8.797, 7.8, 11.91], [2.263, 9.998, 12.434], [6.55, 6.152, 6.269], [6.009, 10.196, 23.618], [8.475, 8.777, 22.275], [3.46, 10.32, 23.731], [5.027, 6.669, 19.277], [1.622, 2.718, 15.731], [9.55, 9.014, 18.638], [8.998, 0.667, 14.366], [0.482, 10.347, 23.774], [10.311, 1.773, 23.421], [8.619, 10.248, 16.282], [0.656, 8.537, 21.645], [4.922, 3.524, 19.108], [10.078, 5.11, 23.288], [1.609, 10.374, 20.123], [5.793, 3.697, 15.992], [7.628, 5.193, 18.099], [7.277, 10.715, 20.076], [2.149, 3.44, 20.018], [3.571, 6.977, 23.659], [8.499, 4.925, 22.104], [6.123, 5.098, 19.645], [1.075, 3.436, 23.568], [8.944, 6.803, 23.749], [7.231, 10.381, 22.048], [2.304, 1.548, 18.083], [5.24, 7.477, 15.413], [5.938, 5.287, 21.653], [0.898, 8.54, 19.458], [6.039, 1.721, 21.812], [5.353, 8.587, 19.318], [4.714, 8.659, 23.169], [2.404, 3.432, 22.042], [8.148, 10.501, 18.19], [3.227, 8.686, 21.755], [2.116, 10.383, 22.125], [7.511, 6.824, 20.228], [4.766, 1.473, 23.422], [0.97, 1.797, 19.486], [10.179, 3.642, 19.511], [10.136, 8.452, 23.326], [0.884, 6.862, 23.63], [4.749, 10.696, 18.919], [3.304, 5.224, 21.814], [0.724, 1.686, 21.679], [6.292, 2.163, 24.43], [5.897, 1.842, 19.628], [9.67, 1.345, 18.606], [9.162, 3.382, 24.13], [7.44, 6.751, 22.231], [1.065, 5.158, 19.455], [8.55, 1.293, 22.7], [8.992, 7.312, 16.533], [4.834, 5.36, 23.323], [8.439, 7.15, 18.434], [8.134, 10.021, 12.932], [6.985, 8.702, 18.221], [2.094, 6.964, 19.926], [3.99, 3.437, 23.492], [3.117, 9.401, 15.607], [3.977, 8.538, 17.756], [1.394, 9.398, 17.691], [6.063, 7.189, 23.605], [3.244, 1.568, 21.9], [2.198, 6.887, 22.06], [8.604, 3.221, 18.413], [10.617, 9.964, 14.787], [6.522, 4.716, 24.11], [7.348, 3.319, 20.026], [3.313, 10.475, 17.326], [10.24, 6.676, 19.157], [10.347, 8.873, 16.383], [7.351, 3.23, 23.19], [3.518, 6.037, 16.936], [7.118, 1.767, 17.956], [3.493, 7.379, 10.789], [9.531, 3.696, 16.567], [0.525, 3.835, 12.761], [4.349, 1.407, 16.065], [4.049, 5.19, 12.639], [5.798, 8.818, 21.394], [3.598, 7.54, 16.021], [6.479, 8.399, 13.733], [2.823, 6.641, 14.34], [0.777, 5.23, 21.616], [1.846, 0.902, 14.042], [5.563, 2.265, 14.895], [7.73, 5.221, 15.752], [3.466, 3.53, 17.217], [7.335, 1.874, 14.791], [1.313, 4.578, 17.533], [0.699, 4.963, 14.928], [4.897, 3.263, 13.591]]}, "run_times": ["melt and quench of 2 cells with the learned potential PET-MAD, 64 runs (164 atoms): 2,000 to 4,723 s each on 4 vCPUs (AMD EPYC, Intel Xeon).", "r²SCAN relaxation, 128 runs (164 atoms): 108 to 701 s each on 16 vCPUs (AMD EPYC, Intel Xeon).", "HSE06 single point, 4 runs (164 atoms): 412 to 460 s each on 16 vCPUs (AMD EPYC)."]}